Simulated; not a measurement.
{"formula": "LaTi(PO4)2", "space_group": "C2", "property": "altermagnetism and spin splitting", "method": {"name": "r²SCAN+U (U = 1.4 eV on Ti)", "program": "dft", "known_error": "Its classing of a given order agreed with a second analysis for all 137 antiferromagnets in our tests, so it is as sure as the calculated order and structure."}, "notes": ["These values belong to the calculated collinear order, which may well not be the real one, and another order would have others.", "In the calculated order, spins are opposed in half of the Ti–Ti pairs at 4.79 Å and in all at 5.26 Å. The real crystal's pattern can be another.", "The remaining notes are on the crystal's structure and ground state.", "r²SCAN+U can choose the wrong magnetic order, or give one to a crystal that really has none.", "A U can give moments to a compound with one d electron that really has none, as it does the metal SrVO₃, and VO₂, whose ions really pair."], "values": {"is_altermagnet": false, "largest_spin_moment_within_a_sphere_μB": 0.69}, "structure": {"cell": {"a": 8.006, "b": 5.265, "c": 7.361, "beta": 93.81}, "sites": [["La", "2a", 0, 0, 0], ["Ti", "2b", 0, 0.9575, 0.5], ["P", "4c", 0.1325, 0.4532, 0.2735], ["O", "4c", 0.0076, 0.2316, 0.2935], ["O", "4c", 0.0427, 0.7129, 0.2741], ["O", "4c", 0.2026, 0.4109, 0.0858], ["O", "4c", 0.2371, 0.9418, 0.5677]], "relaxed_in": "r²SCAN+U (U = 1.4 eV on Ti)", "starting_structure": "a calculated one from the Alexandria database"}, "ground_state": {"method": "r²SCAN+U", "program": "dft", "energy_above_hull_meV_per_atom": 25, "magnetic_order": "antiferromagnetic"}, "notes_on_the_results": {"notes": ["It isn't an altermagnet, since a translation takes one spin's atoms to the other's, which makes the two spins' bands the same at every k-point. None of the orders that were searched is one."]}}